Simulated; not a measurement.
{"formula": "KCuF3", "space_group": "P4/mbm", "property": "lattice thermal conductivity", "of": {"temperature_K": 300}, "method": {"name": "the phonons' Boltzmann equation with three-phonon, four-phonon and isotope scattering but none by spins, and wave-like tunnelling between branches, on forces from r²SCAN", "program": "The DFT code, phono3py 4.13 and FourPhonon 1.3, with our own scripts for the force constants", "known_error": "In our test of r²SCAN near 300 K on 7 crystals with such strongly damped phonons, it was typically a factor of 1.4 from the measured value, and mostly too low. None of those was a metal or a magnet, or held hydrogen."}, "notes": ["The crystal is taken as perfectly ordered, and any mixing of its elements on one kind of site, as in a solid solution, would usually lower the conductivity, and greatly if their masses differ widely.", "The conductivity is a mean over directions, for the perfect lattice as it is at 0 K, whether or not that survives to this temperature.", "The force constants were fitted to the forces in 44 randomly displaced supercells, with Born charges found by perturbation theory with PBEsol+U, on the crystal as relaxed in that, with a U of 7 eV on Cu.", "The forces are those of the antiferromagnetic state that was calculated, at 0 K. Heat that the spins carry is left out, and so is their scattering of phonons. That scattering would lower the lattice's part, above all where the spins are disordered. In our test at 300 K, MnF₂, MnO and MnTe, and NiO and Fe₂O₃ with a U, came out at 0.7 to 1.4 times their measured conductivities, but Cr₂O₃ at 3.4 times.", "The strongest bonds set the cubic forces' share, which says little of a loosely held atom.", "The carriers' medians are weighted by the heat that each mode carries, and that of the free path needn't be the product of the other two. These medians follow whichever modes still carry the heat, so more scattering can raise them.", "Branches are counted from the lowest at each wavevector.", "The phonons' mesh has 1,053 wavevectors, and a listed mode's share of the heat is that of all its equivalent wavevectors together. The modes nearest Γ also stand for the longer waves that the mesh misses, so their shares, and those of the lowest frequencies, depend on the mesh. The four-phonon rates are sampled at random, so the lifetime and share of a mode that is scattered mostly that way can be far off.", "Tunnelling between branches is in the conductivity, and is left out of the shares of the heat and of the medians.", "An element's sites are numbered in the order in which the structure lists them.", "The heat capacity and the diffusivity too are the vibrations' alone.", "Wavevectors q are in the reciprocal axes of the conventional cell.", "The remaining notes are on the crystal's structure and ground state.", "r²SCAN can choose the wrong magnetic order, or give one to a crystal that really has none."], "caution": "Some of these results are doubtful; see the notes after them.", "structure": {"cell": {"a": 5.827, "c": 3.907}, "sites": [["K", "2a", 0, 0, 0], ["Cu", "2c", 0, 0.5, 0.5], ["F", "2d", 0, 0.5, 0], ["F", "4h", 0.2288, 0.7288, 0.5]], "relaxed_in": "r²SCAN", "starting_structure": "a calculated one from the Materials Project"}, "values": {"conductivity_W_per_m_K": 2.1, "conductivity_by_axis_W_per_m_K": {"a": 1.8, "b": 1.8, "c": 2.6}, "isotopically_pure_conductivity_W_per_m_K": 2.1, "conductivity_in_100_nm_grains_W_per_m_K": 1.9, "conductivity_by_axis_within_one_100_nm_grain_W_per_m_K": {"a": 1.6, "b": 1.6, "c": 2.4}, "frequency_below_which_heat_is_carried_in_100_nm_grains_cm-1": {"50%": 87, "90%": 346}, "percent_of_heat_by_the_lowest_three_branches_in_100_nm_grains": 52, "lattice_thermal_diffusivity_mm2_per_s": 0.74, "isochoric_heat_capacity_MJ_per_m3_K": 2.79, "heat_carriers": {"median_free_path_nm": 3.9, "median_speed_km_per_s": 2.5, "median_lifetime_ps": 1.6, "percent_of_heat_capacity_that_carries_half_the_heat": 2.8}, "frequency_below_which_heat_is_carried_cm-1": {"50%": 79, "90%": 328}, "percent_of_heat_by_frequency_cm-1": {"0 to 50": 29, "50 to 100": 33, "100 to 150": 15, "150 to 200": 7, "200 to 250": 2, "250 to 300": 3, "300 to 350": 3, "350 to 400": 3, "400 to 450": 2, "over 450": 4}, "percent_of_heat_by_branch": {"1": 17, "2": 17, "3": 22, "4": 6, "5": 4, "6": 1, "7 to 30": 33}, "modes_that_carry_the_most_heat": [{"branch": 3, "at": "q = (1/9, 0, 1/13)", "equivalent_wavevectors": 8, "frequency_cm-1": 49, "speed_km_per_s": 5.4, "lifetime_ps": 5.9, "percent_of_heat": 3.7}, {"branch": 3, "at": "q = (1/9, 0, 0)", "equivalent_wavevectors": 4, "frequency_cm-1": 30, "speed_km_per_s": 4.6, "lifetime_ps": 13, "percent_of_heat": 3.6}, {"branch": 3, "at": "q = (0, 0, 1/13)", "equivalent_wavevectors": 2, "frequency_cm-1": 40, "speed_km_per_s": 5.9, "lifetime_ps": 11, "percent_of_heat": 2.4}, {"branch": 2, "at": "q = (1/9, 0, 0)", "equivalent_wavevectors": 4, "frequency_cm-1": 19, "speed_km_per_s": 2.9, "lifetime_ps": 22, "percent_of_heat": 2.4}, {"branch": 3, "at": "q = (1/9, 1/9, 1/13)", "equivalent_wavevectors": 8, "frequency_cm-1": 57, "speed_km_per_s": 5.0, "lifetime_ps": 4.1, "percent_of_heat": 2.0}, {"branch": 3, "at": "q = (1/9, 1/9, 0)", "equivalent_wavevectors": 4, "frequency_cm-1": 44, "speed_km_per_s": 4.7, "lifetime_ps": 6.2, "percent_of_heat": 1.5}, {"branch": 3, "at": "q = (2/9, 1/9, 1/13)", "equivalent_wavevectors": 16, "frequency_cm-1": 75, "speed_km_per_s": 4.5, "lifetime_ps": 2.1, "percent_of_heat": 1.4}, {"branch": 2, "at": "q = (1/9, 0, 1/13)", "equivalent_wavevectors": 8, "frequency_cm-1": 26, "speed_km_per_s": 2.8, "lifetime_ps": 8.0, "percent_of_heat": 1.4}], "heat_capacity_weighted_anharmonic_linewidth_percent_of_frequency": 5.9, "that_linewidth_without_four_phonon_scattering_percent": 3.7, "cubic_forces_at_classical_thermal_displacements_percent_of_harmonic": 25, "four_phonon_percent_of_heat_carrying_phonons_scattering": 23, "tunnelling_percent_of_conductivity": 18}, "ground_state": {"method": "r²SCAN", "program": "dft", "energy_above_hull_meV_per_atom": 0, "magnetic_order": "antiferromagnetic"}, "notes_on_the_results": {"notes": ["The conductivity would be 33% higher without four-phonon scattering, and 1% lower in the relaxation-time approximation.", "Our own correction for the longest sound waves, which phono3py's mesh samples poorly, gives 7% of the conductivity.", "The grains' walls are taken to scatter every phonon. The conductivity in grains includes 0.38 W/(m K) of tunnelling, which was calculated again with the walls' scattering added to the modes' widths. The values by axis within one grain include tunnelling.", "Tunnelling isn't calculated again for the mean values without four-phonon scattering and with one isotope of each element, but is held at 0.38 W/(m K).", "By the fitted force constants, the lowest optical mode at Γ is 83 cm⁻¹, moving the atoms mostly perpendicular to c, with 100% of its kinetic energy on F (100% on F2); and the lowest mode of the waves that double the cell, at Z, is 54 cm⁻¹, with 99% of its kinetic energy on F (53% on F1 and 45% on F2). A mode can be low because its atoms are heavy, so these shares needn't show which atom is held most loosely.", "At 300 K its phonons are strongly damped. Heat then also shifts their frequencies, which is left out, and can change the value by a third or more.", "A separate calculation of its harmonic spectrum, by frozen waves, found no imaginary mode at its own wavevectors.", "The remaining notes are on the crystal's structure and ground state.", "Without a U, the gap in r²SCAN of a compound with moments on an open d shell can be several times too narrow."]}, "run_times": {"this_property": ["Drawing of randomly displaced supercells: 2 s on 4 vCPUs (AMD EPYC).", "r²SCAN single point, 48 runs (spin-polarised): from 11 s (60 atoms, 2×2×2 k-mesh) to 86 s (100 atoms, 12 k-points) on 16 vCPUs (AMD EPYC), summing to 29 min.", "PBEsol+U single point, 5 runs (20 atoms, spin-polarised): from 9 s (36 k-points, light settings) to 25 s (150 k-points) on 4 vCPUs (AMD EPYC), summing to 69 s.", "PBEsol+U search for the lowest filling of the orbitals, 2 runs (20 atoms, 8 k-points, spin-polarised, light settings): 5 to 15 s each on 4 vCPUs (AMD EPYC).", "PBEsol+U relaxation (20 atoms, 36 k-points, spin-polarised, 6 steps): 18 s on 4 vCPUs (AMD EPYC).", "PBEsol+U single point with band energies, 2 runs (20 atoms, 150 k-points, spin-polarised): 10 s (bands at 45 k-points) and 13 s (bands at 17 k-points) on 16 vCPUs (AMD EPYC).", "PBEsol+U DFPT permittivity and Born charges with their ground state (20 atoms, 64 k-points, further k-points of its own for the field's response, spin-polarised): 29 s on 16 vCPUs (AMD EPYC).", "phono3py and FourPhonon, phonon Boltzmann transport with three-phonon scattering and randomly sampled four-phonon processes, after a fit of force constants to given forces (10 atoms, 1,053 three-phonon q-points): 3.1 min on 16 vCPUs (AMD EPYC).", "Together these used 9.0 vCPU-hours."]}}